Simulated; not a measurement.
{"property": "binding of a point defect to a dislocation", "host": "SiC", "host_structure": "4H", "dislocation": "basal 90° Shockley partial", "burgers_vector": "1/3⟨1-100⟩, 1.78 Å long", "line": "⟨11-20⟩", "glide_plane": "(0001)", "core": "Si core", "form": "glide set, with the double-period reconstruction", "defect": "N in place of C", "series": ["Substitutes for C, and its vacancy, at the basal 90° Shockley partial (Si core; double period) in 4H-SiC, by defect", "N in place of C at the dislocations of 4H-SiC, by dislocation"], "definition": "The defect's energy in the perfect crystal less that at its best place found at the core, each over the same cell without it, so that a positive value means attraction. The defect is defined by the atoms added and removed, and may take any shape. The main value has the Fermi level at the middle of each method's own gap, and on each side the charge that HSE06 makes stable there, among those found. The cores' own bands keep their filling.", "cell": "A periodic cell of 896 atoms, 12.3 Å long along the line, has two straight dislocations of opposite sign, joined by a ribbon of single Shockley stacking fault. Each lies 19 Å from the nearest other, and the cell was strained to cancel its mean stress, except along the line. The two cores are chemically unlike. One dislocation takes the defect.", "method": "Plane-wave PAW DFT in our DFT code, at 0 K, with no vibrations or spin–orbit coupling. Every run has a cutoff of 330 eV (the middle of its fade, and below the program's default for many elements) and Gaussian smearing of 0.01 eV. r²SCAN relaxed the structures, at its own lattice. The values in HSE06 and a dielectric-dependent r²SCAN hybrid (15.1% exact exchange, which is 1/ε∞ in r²SCAN) are single points on those. Each supercell's energy follows our DFT code's search for lower electronic states, magnetic ones included. The reference is a perfect supercell of 896 atoms with the same length along the line. Forces are under 0.02 eV/Å, at the k-point (¼, ¼, ¼). Charged cells have Kumagai and Oba's correction, with r²SCAN's static permittivity (a mean of 10.0), and the two cells are aligned by the potential at the atoms farthest from the cores. A charge counts only where our own test finds its carriers bound to the defect, and not spread through the cell or along a core. A carrier that only a hybrid's own relaxation would trap is missed.", "search": "At the core the learned potential PET-MAD made 64 relaxations, from unlike sites and from random leaps. At each charge of the main search another learned potential relaxed 44 starts. DFT relaxed 20 structures: the lowest of those and some sites picked for their strain or bonding, and at other charges its own lowest and some with a bond opened. The perfect crystal was searched likewise, with 10 in DFT.", "known_errors": "This kind of calculation missed its small check against measurements. In Si, r²SCAN binds neutral O 44% and neutral B 90% more strongly than measured, and neutral Au 53% more weakly, though measurements average over sites. A weaker check of sites, mostly against images of nitride alloys, passed with 9 of 10: in eight cases in GaN, AlN and diamond (four from one experiment) r²SCAN puts the solute on the observed side of the core, as its size alone would, and in GaN it picks the dislocation that gathers more Al, but not the one that gathers more Mg. Binding energies in other hosts, and the charge levels, are unchecked. In 15 repeats, a cell with 1.8 times the atoms changed r²SCAN's binding by 0.025 eV (3%) on average, and by up to 0.08 eV (20%) for a charged dopant in GaAs. In 5, a longer line changed it by 0.016 eV (1%) on average. In 29 random cases, two searches from different seeds, one twice as wide and neither with exchanges of atoms, gave main values within 0.05 eV in 25. For a vacancy and an interstitial in SiC they differed by 0.6 and 0.7 eV (19 and 66%). In 6 cases the energy at some charge differed by over 0.1 eV, so the other charges and the levels are less sure. On 67 bindings in 14 semiconductors, r²SCAN in VASP differed by 0.024 eV (2%) on average, and at most by 0.18 eV (43%), for Cu in InP. That leaves out five in which VASP ended in another spin state, and those in which it gave no value. In 58 tests of r²SCAN, PBEsol and RPBE on small cells, these settings gave forces within 0.5% of those at 600 eV with the default cores.", "charge": {"at_the_core": 1, "in_the_perfect_crystal": 1}, "binding_energy_eV": {"r²SCAN": 0.36, "HSE06": 0.35, "dielectric-dependent r²SCAN hybrid": 0.37}, "by_charge": {"+2": {"r²SCAN at the core": "4 Si at 1.85–1.97 Å, 1.0 μB, but not stable while the clean core is neutral, so the core itself may hold these carriers", "r²SCAN in the perfect crystal": "not calculated"}, "+1": {"r²SCAN at the core": "4 Si at 1.86–1.96 Å, 0.0 μB", "r²SCAN in the perfect crystal": "4 Si at 1.91–1.92 Å, 0.0 μB", "binding_eV": {"r²SCAN": 0.36, "HSE06": 0.35}}, "0": {"r²SCAN at the core": "3 Si at 1.77–1.81 Å, 1.0 μB, and metastable, as freeing carriers to a band gains 0.08 eV", "r²SCAN in the perfect crystal": "leaves electrons in a band"}, "−1": {"r²SCAN at the core": "3 Si at 1.70–1.80 Å, 0.0 μB", "r²SCAN in the perfect crystal": "3 Si at 1.79–1.80 Å, 0.0 μB, and metastable, as freeing carriers to a band gains 0.61 eV"}, "−3": {"r²SCAN at the core": "leaves electrons in a band", "r²SCAN in the perfect crystal": "leaves electrons in a band"}}, "charge_levels": {"about": "Transitions between the charges that count, in eV above the perfect crystal's valence edge, so with no shallow, hydrogen-like ones. HSE06 has only the charges that r²SCAN makes stable in or near its gap, at the core or in the crystal. The core's are given only within the window in which the clean core stays neutral, as judged by the clean array's bands and by opening a bond to trap two carriers.", "r²SCAN": {"crystal's_gap": 2.61, "in_the_perfect_crystal": "none found", "window": [0.48, 2.4], "at_the_core": "none found", "binding_eV_with_the_Fermi_level_at_the_window's_ends": [0.36, 0.36]}, "HSE06": {"crystal's_gap": 3.14, "in_the_perfect_crystal": "none found", "window": [0.6, 2.91], "at_the_core": {"+1/−1": 2.85}, "binding_eV_with_the_Fermi_level_at_the_window's_ends": [0.35, 0.46]}}, "structures_in_r²SCAN": {"about": "Of the main states. Atoms are given in Å from the guest, with z along the line, and at the core y normal to (0001). The crystal's nearest neighbours are 1.89 Å apart. A Löwdin charge depends on its basis, and suits only a comparison of the two places.", "clean_core": {"period_ang": 6.16, "in_6.16_ang_of_line": {"rings_of_3_4_5_or_7_atoms": {"5": 4, "7": 8}, "atoms_without_their_four_usual_neighbours": {"Si bonded to 3 C and 1 Si": 4}}, "shortest_and_longest_bonds_ang": {"Si–C": [1.83, 2.04], "Si–Si": [2.33, 2.33]}, "least_and_greatest_bond_angle_deg": [94, 134]}, "at_the_core": {"ang_from_the_core's_middle": 3.3, "side": "level with its middle", "clean_site's_Voronoi_volume_percent_over_the_crystal's": -2.8, "clean_site's_neighbours": {"Si": 4}, "electron's_potential_energy_at_the_clean_site_over_the_far_atoms'_eV": 0.3, "nearest_atoms": "4 Si at 1.86–1.96 Å", "ang_off_its_site": 0.02, "host_atoms_that_moved_over_0.3_bonds": 0, "Lowdin_charge_e": -0.87, "moment_added_to_the_cell_muB": 0.0, "charge_correction_eV": 0.07, "atoms": ["N 0.00 0.00 0.00", "Si 1.76 0.60 0.04", "Si -0.90 0.63 -1.50", "Si -0.86 0.77 1.47", "Si -0.42 -1.91 0.06", "C 1.35 -2.54 0.07", "C 2.51 -0.05 -1.50", "C -2.64 -0.01 -1.26", "C 2.51 -0.05 1.59", "C -0.73 2.50 -1.44", "C -0.18 0.01 3.05", "C -0.17 0.01 -3.07", "Si -2.95 0.79 0.43", "C 1.88 2.48 0.07", "C -0.67 2.61 1.60", "C -1.48 -2.37 1.59", "C -1.36 -2.51 -1.48", "Si 2.30 -1.95 -1.49"]}, "in_the_perfect_crystal": {"nearest_atoms": "4 Si at 1.91–1.92 Å", "ang_off_its_site": 0.0, "host_atoms_that_moved_over_0.3_bonds": 0, "Lowdin_charge_e": -0.87, "moment_added_to_the_cell_muB": 0.0, "charge_correction_eV": 0.07, "atoms": ["N 0.00 0.00 0.00", "Si 1.80 0.63 0.00", "Si -0.90 0.63 1.56", "Si -0.90 0.63 -1.56", "Si 0.00 -1.92 0.00", "C -0.88 2.50 -1.53", "C 1.76 2.50 0.00", "C -0.88 2.50 1.53", "C 2.65 0.00 1.53", "C 2.65 0.00 -1.53", "C -2.65 0.00 -1.53", "C -2.65 0.00 1.53", "C 0.01 0.00 3.06", "C 0.01 0.00 -3.06", "C -0.88 -2.50 1.53", "C 1.77 -2.50 0.00", "C -0.88 -2.50 -1.53"]}}, "run_times": ["r²SCAN relaxation of the host alone in the dipole's cell, with a search for lower electronic states, in our DFT code (896 atoms): 516 s on 32 vCPUs (AMD EPYC).", "a search of a defect's sites and shapes, with the learned potential PET-MAD, 2 runs (896 atoms): 220 to 299 s each on 16 vCPUs (AMD EPYC, Intel Xeon).", "r²SCAN relaxation of the defect in the dipole's cell, with a search for lower electronic states, in our DFT code, 17 runs (896 atoms): 524 to 2,165 s each on 32 vCPUs (AMD EPYC, Intel Xeon).", "relaxations with a learned potential, and not DFT, 9 runs (896 atoms): 9 to 24 s each on one shared H100.", "r²SCAN relaxation of the defect in the dipole's cell, with a search for lower electronic states, in our DFT code, 3 runs (896 atoms): 36 to 47 s each on one H100.", "HSE06 single point of the defect in the dipole's cell, with a search for lower electronic states, in our DFT code (896 atoms): 61 s on one H200.", "HSE06 single point of the host alone in the dipole's cell, with a search for lower electronic states, in our DFT code (896 atoms): 58 s on one H200.", "HSE06 single point of the defect in the dipole's cell, with a search for lower electronic states, in our DFT code, 2 runs (896 atoms): 64 to 66 s each on one H100.", "r²SCAN relaxation of carriers that the clean core traps, in the dipole's cell, with a search for lower electronic states, in our DFT code, 2 runs (896 atoms): 600 to 648 s each on 32 vCPUs (AMD EPYC).", "HSE06 single point of carriers that the clean core traps, in the dipole's cell, with a search for lower electronic states, in our DFT code (896 atoms): 62 s on one H200.", "dielectric-dependent r²SCAN hybrid single point of the defect in the dipole's cell, with a search for lower electronic states, in our DFT code (896 atoms): 81 s on one H200.", "dielectric-dependent r²SCAN hybrid single point of the host alone in the dipole's cell, with a search for lower electronic states, in our DFT code (896 atoms): 86 s on one H100.", "r²SCAN relaxation of the host alone in the perfect supercell, with a search for lower electronic states, in our DFT code (896 atoms): 455 s on 32 vCPUs (AMD EPYC).", "r²SCAN relaxation of the defect in the perfect supercell, with a search for lower electronic states, in our DFT code, 8 runs (896 atoms): 507 to 2,079 s each on 32 vCPUs (AMD EPYC).", "r²SCAN relaxation of the defect in the perfect supercell, with a search for lower electronic states, in our DFT code, 2 runs (896 atoms): 33 to 34 s each on one H100.", "HSE06 single point of the defect in the perfect supercell, with a search for lower electronic states, in our DFT code, 2 runs (896 atoms): 62 to 63 s each on one H200.", "HSE06 single point of the host alone in the perfect supercell, with a search for lower electronic states, in our DFT code (896 atoms): 61 s on one H200.", "dielectric-dependent r²SCAN hybrid single point of the defect in the perfect supercell, with a search for lower electronic states, in our DFT code (896 atoms): 85 s on one H200.", "dielectric-dependent r²SCAN hybrid single point of the host alone in the perfect supercell, with a search for lower electronic states, in our DFT code (896 atoms): 88 s on one H100."]}